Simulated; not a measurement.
{"formula": "CdMn2O4", "space_group": "I4_1/amd", "property": "lattice thermal conductivity", "of": {"temperature_K": 300}, "method": {"name": "the phonons' Boltzmann equation with three-phonon, four-phonon and isotope scattering but none by spins, and wave-like tunnelling between branches, on forces from r²SCAN+U", "program": "The DFT code, phono3py 4.13 and FourPhonon 1.3, with our own scripts for the force constants", "known_error": "In our test of r²SCAN near 300 K on 44 crystals that are bonded in three dimensions, it lay typically 13% above single crystals' measured values and 50% above polycrystals', and one in ten was off by a factor of 2. None of those was a metal or a magnet, or held hydrogen."}, "notes": ["The crystal is taken as perfectly ordered, and any mixing of its elements on one kind of site, as in a solid solution, would usually lower the conductivity, and greatly if their masses differ widely.", "The conductivity is a mean over directions, for the perfect lattice as it is at 0 K, whether or not that survives to this temperature.", "The force constants were fitted to the forces in 72 randomly displaced supercells, with Born charges found by perturbation theory with PBEsol+U, on the crystal as relaxed in that, with a U of 3.9 eV on Mn.", "The strongest bonds set the cubic forces' share, which says little of a loosely held atom.", "The carriers' medians are weighted by the heat that each mode carries, and that of the free path needn't be the product of the other two. These medians follow whichever modes still carry the heat, so more scattering can raise them.", "Branches are counted from the lowest at each wavevector.", "The phonons' mesh has 490 wavevectors, and a listed mode's share of the heat is that of all its equivalent wavevectors together. The modes nearest Γ also stand for the longer waves that the mesh misses, so their shares, and those of the lowest frequencies, depend on the mesh.", "Tunnelling between branches is in the conductivity, and is left out of the shares of the heat and of the medians.", "The heat capacity and the diffusivity too are the vibrations' alone.", "Wavevectors q are in the reciprocal axes of the conventional cell.", "The remaining notes are on the crystal's structure and ground state.", "In our tests on oxides, the gap in r²SCAN with a U missed measured ones by 0.5 eV on average, and was about as often too wide as too narrow.", "r²SCAN+U can choose the wrong magnetic order, or give one to a crystal that really has none."], "caution": "The crystal's structure or ground state is in some doubt; see the notes after the results.", "structure": {"origin_choice": 2, "cell": {"a": 5.837, "c": 9.866}, "sites": [["Cd", "4a", 0, 0.75, 0.125], ["Mn", "8d", 0, 0, 0.5], ["O", "16h", 0, 0.0335, 0.2656]], "relaxed_in": "r²SCAN+U (U = 1.7 eV on Mn)", "starting_structure": "a calculated one from the Materials Project"}, "values": {"conductivity_W_per_m_K": 8.7, "conductivity_by_axis_W_per_m_K": {"a": 10, "b": 10, "c": 5.3}, "isotopically_pure_conductivity_W_per_m_K": 8.8, "conductivity_in_100_nm_grains_W_per_m_K": 6.3, "conductivity_by_axis_within_one_100_nm_grain_W_per_m_K": {"a": 7.8, "b": 7.8, "c": 3.3}, "frequency_below_which_heat_is_carried_in_100_nm_grains_cm-1": {"50%": 95, "90%": 333}, "percent_of_heat_by_the_lowest_three_branches_in_100_nm_grains": 50, "lattice_thermal_diffusivity_mm2_per_s": 3.3, "isochoric_heat_capacity_MJ_per_m3_K": 2.69, "heat_carriers": {"median_free_path_nm": 31, "median_speed_km_per_s": 2.8, "median_lifetime_ps": 12, "percent_of_heat_capacity_that_carries_half_the_heat": 2.0}, "frequency_below_which_heat_is_carried_cm-1": {"50%": 68, "90%": 283}, "percent_of_heat_by_frequency_cm-1": {"0 to 50": 26, "50 to 100": 37, "100 to 150": 10, "150 to 200": 4, "200 to 250": 10, "250 to 300": 4, "300 to 350": 2, "350 to 400": 1, "400 to 450": 2, "over 450": 4}, "percent_of_heat_by_branch": {"1": 20, "2": 27, "3": 15, "4": 1, "5": 1, "6": 1, "7 to 42": 35}, "modes_that_carry_the_most_heat": [{"branch": 3, "at": "q = (1/7, 0, 0)", "equivalent_wavevectors": 4, "frequency_cm-1": 50, "speed_km_per_s": 5.4, "lifetime_ps": 28, "percent_of_heat": 4.0}, {"branch": 3, "at": "q = (1/7, 0, 1/5)", "equivalent_wavevectors": 8, "frequency_cm-1": 61, "speed_km_per_s": 5.1, "lifetime_ps": 16, "percent_of_heat": 3.3}, {"branch": 1, "at": "q = (1/7, 0, 1/5)", "equivalent_wavevectors": 8, "frequency_cm-1": 23, "speed_km_per_s": 2.6, "lifetime_ps": 55, "percent_of_heat": 2.9}, {"branch": 2, "at": "q = (2/7, 1/7, 1/5)", "equivalent_wavevectors": 16, "frequency_cm-1": 58, "speed_km_per_s": 3.3, "lifetime_ps": 22, "percent_of_heat": 2.8}, {"branch": 2, "at": "q = (1/7, 1/7, 1/5)", "equivalent_wavevectors": 8, "frequency_cm-1": 47, "speed_km_per_s": 3.1, "lifetime_ps": 39, "percent_of_heat": 2.6}, {"branch": 2, "at": "q = (2/7, 1/7, 0)", "equivalent_wavevectors": 8, "frequency_cm-1": 53, "speed_km_per_s": 3.8, "lifetime_ps": 25, "percent_of_heat": 2.2}, {"branch": 2, "at": "q = (1/7, 0, 0)", "equivalent_wavevectors": 4, "frequency_cm-1": 23, "speed_km_per_s": 2.8, "lifetime_ps": 49, "percent_of_heat": 1.9}, {"branch": 2, "at": "q = (1/7, 1/7, 0)", "equivalent_wavevectors": 4, "frequency_cm-1": 42, "speed_km_per_s": 3.2, "lifetime_ps": 42, "percent_of_heat": 1.7}], "heat_capacity_weighted_anharmonic_linewidth_percent_of_frequency": 1.9, "cubic_forces_at_classical_thermal_displacements_percent_of_harmonic": 17, "four_phonon_percent_of_heat_carrying_phonons_scattering": 6, "tunnelling_percent_of_conductivity": 6}, "ground_state": {"method": "r²SCAN+U", "program": "dft", "energy_above_hull_meV_per_atom": 0, "magnetic_order": "antiferromagnetic"}, "notes_on_the_results": {"notes": ["The forces are those of the antiferromagnetic state that was calculated, at 0 K. Its spins or orbitals then have less symmetry than the crystal, so the fit averages the force constants over their domains, and misses the harmonic forces by 1.0%. Heat that the spins carry is left out, and so is their scattering of phonons. That scattering would lower the lattice's part, above all where the spins are disordered. In our test at 300 K, MnF₂, MnO and MnTe, and NiO and Fe₂O₃ with a U, came out at 0.7 to 1.4 times their measured conductivities, but Cr₂O₃ at 3.4 times.", "The conductivity would be 6% higher without four-phonon scattering, and unchanged in the relaxation-time approximation.", "Our own correction for the longest sound waves, which phono3py's mesh samples poorly, gives 10% of the conductivity.", "The grains' walls are taken to scatter every phonon. The conductivity in grains includes 0.51 W/(m K) of tunnelling, which was calculated again with the walls' scattering added to the modes' widths. The values by axis within one grain include tunnelling.", "Tunnelling isn't calculated again for the mean values without four-phonon scattering and with one isotope of each element, but is held at 0.51 W/(m K).", "By the fitted force constants, the lowest optical mode at Γ is 102 cm⁻¹, moving the atoms mostly perpendicular to c, with 43% of its kinetic energy on Mn, 36% on Cd and 21% on O; and the lowest mode of the waves that double the cell, at q = (1/2, 0, 1/2), is 64 cm⁻¹, with 48% of its kinetic energy on Cd, 34% on Mn and 18% on O. A mode can be low because its atoms are heavy, so these shares needn't show which atom is held most loosely.", "A separate calculation of its harmonic spectrum, by frozen waves, found no imaginary mode at its own wavevectors.", "The remaining notes are on the crystal's structure and ground state.", "Learned potentials relaxed some other structures of this formula and put them higher, and DFT didn't calculate them, so one may still be lower.", "In its magnetic order, a distortion strains the crystal by up to 0.6%, which is averaged out in the structure that is given."]}, "run_times": {"this_property": ["Drawing of randomly displaced supercells: 1 s on 4 vCPUs (AMD EPYC).", "r²SCAN+U single point, 76 runs (spin-polarised): from 19 s (42 atoms, 12 k-points) to 68 s (70 atoms, 16 k-points) on 16 vCPUs (AMD EPYC), summing to 45 min.", "PBEsol+U single point, 4 runs (14 atoms, spin-polarised): from 8 s (32 k-points, light settings) to 19 s (4×4×4 k-mesh) on 4 vCPUs (AMD EPYC), summing to 54 s.", "PBEsol+U single point (14 atoms, 245 k-points, spin-polarised): 12 s on 16 vCPUs (AMD EPYC).", "PBEsol+U search for the lowest filling of the orbitals, 2 runs (14 atoms, 16 k-points, spin-polarised, light settings): 6 to 11 s each on 4 vCPUs (AMD EPYC).", "PBEsol+U relaxation (14 atoms, 4×4×4 k-mesh, spin-polarised, 5 steps): 10 s on 16 vCPUs (AMD EPYC).", "PBEsol+U single point with band energies, 3 runs (14 atoms, 245 k-points, spin-polarised): from 17 s (bands at 60 k-points) to 20 s (bands at 84 k-points) on 16 vCPUs (AMD EPYC), summing to 55 s.", "PBEsol+U DFPT permittivity and Born charges with their ground state (14 atoms, 128 k-points, further k-points of its own for the field's response, spin-polarised): 62 s on 16 vCPUs (AMD EPYC).", "phono3py and FourPhonon, phonon Boltzmann transport with three-phonon scattering and randomly sampled four-phonon processes, after a fit of force constants to given forces (14 atoms, 490 three-phonon q-points): 2.5 min on 16 vCPUs (AMD EPYC).", "Together these used 14 vCPU-hours."]}}